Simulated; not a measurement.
{"formula": "Rb7Au5O2", "space_group": "Immm", "property": "surface energy and band edges", "of": {"face": "(1 0 1)", "terminations": ["Au, with 2 Rb at 0.82 Å beneath it as cut", "Au, with 2 Rb at 0.76 Å beneath it as cut"]}, "method": {"name": "r²SCAN on a slab, with HSE06 for the band edges that are marked so", "program": "dft", "known_error": "In our tests on ten faces, ionisation energies were on average 0.4 eV off in HSE06 and 0.8 in r²SCAN, and up to 1.1 and 1.7 too low (MgO), and seven faces' affinities 0.3 and 0.4 eV off on average, and up to 0.9 and 1.2; the surface energy is untested."}, "notes": ["The cut breaks 17.1 Rb–Au (3.54 to 3.86 Å) and 2.4 Rb–O (2.84 Å) bonds per nm², besides 2.4 Rb–Au (3.46 Å) contacts, for the two new faces together.", "The slab's two sides differ, so its energy and stress are their means, and any pair of numbers is in the order of the terminations.", "The slab is bare and stoichiometric. A learned potential (PET-OMat) chose its cut and starting positions, from which r²SCAN relaxed it, with its middle held. A reconstruction may have been missed.", "The remaining notes are on the crystal's structure and ground state.", "In an intermetallic compound, boride, carbide or silicide of a transition metal, the gap in r²SCAN can be too wide as well as too narrow.", "With spin–orbit coupling a gap in r²SCAN is usually too narrow, so it needn't be nearer the real one than the gap without."], "caution": "Some of these results are doubtful; see the notes after them.", "values": {"mean_surface_energy_J_per_m2": 0.24, "ionisation_energy_eV": [3.24, 2.49], "electron_affinity_eV": [2.41, 1.66], "ionisation_energy_hse06_eV": [3.92, 3.17], "electron_affinity_hse06_eV": [2.32, 1.57], "mean_tensile_surface_stress_averaged_over_directions_N_per_m": -0.1, "outer_atoms_move_out_from_slab_middle_A": [{"Au": -0.44}, {"Au": -0.95}]}, "structure": {"cell": {"a": 5.681, "b": 9.345, "c": 16.535}, "sites": [["Rb", "2a", 0, 0, 0], ["Rb", "4h", 0, 0.2108, 0.5], ["Rb", "8l", 0, 0.278, 0.1669], ["Au", "2d", 0.5, 0, 0.5], ["Au", "4i", 0, 0, 0.3079], ["Au", "4j", 0.5, 0, 0.1523], ["O", "4g", 0, 0.2849, 0]], "relaxed_in": "r²SCAN", "starting_structure": "a measured one from the Crystallography Open Database", "slab": {"atoms": 42, "thickness_A": 16.1, "surface_cell": {"a": 9.34, "b": 9.91, "gamma": 118.1}}}, "ground_state": {"method": "r²SCAN", "program": "dft", "energy_above_hull_meV_per_atom": 4, "magnetic_order": "none"}, "notes_on_the_results": {"notes": ["Relaxing forms new Au–Au bonds of 2.85 Å.", "It moves Au atoms by up to 1.5 Å, so the values are of a face that has rearranged, and may no longer end as it was cut.", "The values leave out spin–orbit coupling, which takes the crystal's gap from 0.83 to 0.71 eV, and can move both band edges.", "Another cut of this face gives 0.23 J/m²."]}, "run_times": {"this_property": ["The learned potential PET-OMat, first guess at the structure, which DFT may not use (14 atoms): 9 s on 4 vCPUs (AMD EPYC).", "The learned potential PET-OMat, screening and relaxations of candidate slabs, 3 runs (at most 128 atoms): from 42 s (1 face) to 6.5 min (16 faces) on 16 vCPUs, summing to 8.7 min.", "r²SCAN relaxation in a fixed cell, 8 runs (cell with vacuum): from 27 s (28 atoms, 9 k-points, 6 steps) to 3.4 min (84 atoms, 6 k-points, 7 steps) on 16 vCPUs, summing to 9.5 min.", "r²SCAN single point, 8 runs: from 41 s (14 atoms, 63 k-points) to 2.1 min (56 atoms, 2 k-points, cell with vacuum) on 4 vCPUs (Intel Xeon), summing to 8.8 min.", "r²SCAN single point, 8 runs (cell with vacuum): from 19 s (42 atoms, 15 k-points) to 57 s (56 atoms, 6 k-points) on 16 vCPUs, summing to 4.6 min.", "r²SCAN single point with band energies, 4 runs (cell with vacuum): from 54 s (42 atoms, 15 k-points, bands at 18 k-points) to 2.8 min (84 atoms, 6 k-points, bands at 12 k-points) on 16 vCPUs (Intel Xeon), summing to 5.9 min.", "r²SCAN single point with band energies (14 atoms, 45 k-points, bands at 1 k-point): 25 s on 4 vCPUs (Intel Xeon).", "HSE06 single point with band energies (14 atoms, 45 k-points, bands at 5 k-points): 42 s on 16 vCPUs (Intel Xeon).", "HSE06 single point, 4 runs (cell with vacuum): from 49 s (28 atoms, 6 k-points) to 2.2 min (56 atoms, 2 k-points) on 16 vCPUs (Intel Xeon), summing to 5.3 min.", "Together these used 9.9 vCPU-hours.", "These runs were for 4 cuts of its faces together."]}}